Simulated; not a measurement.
{"formula": "AgTaO3", "space_group": "R3c", "property": "dielectric response", "method": {"name": "r²SCAN perturbation theory, at 0 K", "program": "dft", "known_error": "In our tests against measurements, in r²SCAN, electronic permittivities over 5, in transition metals' compounds, were typically 16% too high (12 crystals)."}, "notes": ["The indices and the reflectance, at normal incidence, hold well below the gap and above the vibrations, and the polarisability is by Clausius and Mossotti's relation. A single permittivity is a mean over directions, and the single index and the reflectance follow from the mean electronic permittivity. The principal indices are listed lowest first, and the birefringence is their spread.", "Tensors have x along a and y in the plane of a and b, and a Born tensor is that of the atom at its site's listed position, with a row for each direction of the field.", "The listed frequencies are harmonic, at Γ and transverse, with each degenerate set given once. Stability away from Γ wasn't calculated.", "The values leave out spin–orbit coupling.", "The remaining notes are on the crystal's structure and ground state.", "The crystal's structure is within 0.1 Å of space group R-3c.", "r²SCAN puts Cu's and Ag's filled d levels too high, so such a compound's gap is typically 0.8 to 1.5 eV too narrow, and can close."], "caution": "Some of these results are doubtful; see the notes after them.", "values": {"static_permittivity": null, "electronic_permittivity": 5.91, "ionic_permittivity": null, "refractive_index": 2.43, "principal_refractive_indices": [2.426, 2.434, 2.434], "birefringence": 0.008, "reflectance_below_the_gap": 0.174, "electronic_polarisability_Å3_per_formula_unit": 8.98, "static_permittivity_tensor": null, "electronic_permittivity_tensor": [[5.92, 0, 0], [0, 5.92, 0], [0, 0, 5.89]], "born_charges_e": [{"site": "Ag", "mean": 1.41, "tensor": [[1.42, -0.01, 0], [0.01, 1.42, 0], [0, 0, 1.37]]}, {"site": "Ta", "mean": 8.54, "tensor": [[8.51, -0.65, 0], [0.65, 8.51, 0], [0, 0, 8.6]]}, {"site": "O", "mean": -3.32, "tensor": [[-3.98, -1.24, 1.83], [-1.25, -2.64, 1.09], [1.87, 1.09, -3.32]]}], "infrared_active_frequencies_cm-1": [53, 54, 81, 85, 101, 133, 208, 219, 258, 422, 511, 526, 587], "permittivity_that_each_adds": null, "other_optical_frequencies_cm-1": [73, 234, 282, 395, 927], "highest_polar_longitudinal_frequency_cm-1": 770}, "structure": {"cell": {"a": 5.522, "c": 13.766}, "sites": [["Ag", "6a", 0, 0, 0], ["Ta", "6a", 0, 0, 0.2511], ["O", "18b", -0.0006, 0.4417, 0.4982]], "relaxed_in": "r²SCAN", "starting_structure": "a measured one from the Crystallography Open Database"}, "ground_state": {"method": "r²SCAN", "program": "dft", "energy_above_hull_meV_per_atom": 0, "magnetic_order": "none"}, "notes_on_the_results": {"notes": ["The static permittivity is too unsure to count as a result. It rests on a polar vibration so soft, at 53 cm⁻¹, that a small error in the forces would change it by more than a fifth. As calculated, the static permittivity would be 305 in the plane of a and b and 551 along c, with a mean of 387. The polar vibrations' mean frequency, weighted by what each adds and taken over inverse squares, is only roughly 57 cm⁻¹.", "The lowest optical vibration's kinetic energy is 48% O, 39% Ta and 13% Ag, and the highest one's 100% O."]}, "run_times": {"this_property": ["r²SCAN DFPT Γ-point phonons, permittivity and Born charges with their ground state (10 atoms, 5×5×5 k-mesh, further k-points of its own for the field's response): 41 s on 16 vCPUs (Intel Xeon).", "r²SCAN DFPT Γ-point phonons with their ground state (10 atoms, 8×8×8 k-mesh): 35 s on 16 vCPUs (AMD EPYC).", "Together these used 20 vCPU-minutes."]}}